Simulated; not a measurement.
{"property": "adsorption energy", "adsorbate": "CH3", "adsorbate_name": "methyl radical", "adsorbate_formula": "CH3", "surface": "bare W(110)", "series": ["Adsorption of CHx on bare W(110), changing the number of H", "Adsorption of the radicals CH3, NH2, OH and F on bare W(110), changing the element", "Adsorption of CH3 on the close-packed faces of bare metals, changing the metal", "Adsorption of CH3 on the metals, nitrides and oxides that meet in selective deposition, changing the surface"], "definition": "The energy of the slab with one adsorbate, less those of the relaxed clean slab and the free adsorbate, so that a negative one means binding. It has no zero-point, thermal or spin–orbit term.", "method": "Plane-wave PAW DFT, with a dipole correction and Gaussian smearing of 0.2 eV, extrapolated to none. r²SCAN+rVV10 relaxed the slabs at a cutoff of 570 eV with a Γ-centred 3×3 mesh. rev-vdW-DF2, vdW-DF2 and RPBE each relaxed the lowest structure and its references again, with no search of its own (so a looser form may be lower in it) and with the slab scaled to its own lattice, at 510 eV (570 for vdW-DF2). The free adsorbate is in a box, at Γ with 0.01 eV of smearing. The DFT code's cutoffs are the middle of a smooth edge, and its single points have its search for lower electronic states. The slab's runs have no spin, and that with the adsorbate was tested for a magnetic state.", "slab": "The slab was cut from the bulk crystal, with 4 atomic layers. The lowest 2 are held at the bulk's places. Its cell has 64 W, and one adsorbate on one side, which is 0.88 per nm².", "search": "The learned potential PET-MAD with D3 and another learned potential proposed poses from 208 starts and 48 further moves. DFT took a few steps in 4 trials, and went on to relax 1. The search was for the whole molecule, and didn't look for its reactions, whose products may lie much lower. Starts were put in contact, so a barrier may lie between the gas and a structure here.", "known_errors": "Against 21 measured energies of atoms, CH₃, CO and NO on late transition metals, most at a higher coverage than ours, r²SCAN+rVV10 failed our check. It missed them by 0.55 eV on average (23% of their mean), always binding too strongly, and changes between like cases by 0.14 eV (38%). The other methods' errors in the energies were 20% in rev-vdW-DF2, 8% in vdW-DF2 and 8% in RPBE. For CO and NO alone r²SCAN+rVV10's error was 51%, and it put CO on another site on 4 of 5 metals where it is measured on top. Against the RPA on its own structures, on Cu, Ru, Mo and TiN, r²SCAN+rVV10 bound molecules more strongly by 0.42 eV on average (44%, in 38 cases), and atoms and radicals by 0.45 eV (12%, in 17). rev-vdW-DF2 did so by 21% and 13%. In 70 random cases, two searches that were at least as thorough as this one differed by over 0.05 eV in five (by up to 1.2 eV, or about 50%), and in a sixth only one of them found a minimum with the molecule whole. So a lower structure is missed in a few per cent or more. In 25 cases, 1.3 to 2 times the area moved the energy by 0.02 eV on average (1%), and 0.19 at most. On ten metallic faces two more held layers moved CO's and O's energies by 0.06 eV on average (2%), and by 0.13 at most.", "adsorption_energy_eV": {"r²SCAN+rVV10": -2.75, "rev-vdW-DF2": -2.71, "vdW-DF2": -1.91, "RPBE": -2.12}, "agreement": "The 4 functionals agree on the sign. They span 0.84 eV, or 31% of r²SCAN+rVV10's value.", "in_r²SCAN+rVV10": {"geometry": {"about": "A bond here is a distance within 0.4 Å of the sum of two covalent radii, or 0.3 Å with H.", "binding": "Its C is bonded to 3 W of the surface; 2 of its H are each bonded to 1 W of the surface.", "bonds_to_the_surface": {"adsorbate C (which had bonds to 3 H) to surface W": {"ang": [2.27, 2.43, 2.43], "bond_index_ICOBI": [0.4, 0.26, 0.26]}, "adsorbate H (which had bonds to 1 C) to surface W": {"ang": [2.21, 2.21], "bond_index_ICOBI": [0.05, 0.05]}}, "height_of_its_lowest_C_over_the_outermost_W_ang": 1.72, "its_most_changed_bonds_free_and_adsorbed_ang": {"C–H": [[1.078, 1.124], [1.078, 1.124], [1.078, 1.113]]}, "angles_free_and_adsorbed_deg": {"at its bonded C": [[120.0, 120.0, 120.0], [103.3, 104.7, 104.7]]}, "largest_move_in_the_slab_but_for_H_ang": {"W": 0.06}, "shortest_distance_to_its_periodic_images_ang": 9.2}, "parts_of_the_energy_eV": {"straining_the_slab": 0.06, "straining_the_adsorbate": 0.62, "joining_the_two_in_those_shapes": -3.43}, "rVV10's_term_within_the_whole_eV": -0.21, "bader_charges_e": {"net_on_the_adsorbate's_atoms": -0.55, "at_its_closest_bonds_before_and_after": {"adsorbate C (which had bonds to 3 H)": [-0.1, -0.6], "adsorbate H (which had bonds to 1 C)": [0.03, 0.0], "surface W": [-0.06, 0.21]}}, "dipole_of_the_free_adsorbate_debye": 0.0, "work_function_clean_and_covered_eV": [4.99, 4.65], "d_band_centre_of_the_clean_site_from_the_fermi_level_eV": {"W": 0.0}, "moments_muB": {"free_adsorbate": 1.0, "clean_slab": 0.0, "slab_with_the_adsorbate": 0.0, "of_which_on_the_adsorbate_by_hirshfeld": 0.0}, "vibrations": {"about": "Harmonic and unscaled. The slab is fixed. Modes against the surface are rough, and those under 100 cm⁻¹ aren't listed.", "free_per_cm": [3295, 3294, 3111, 1401, 1401, 552], "adsorbed_per_cm": [2843, 2713, 2691, 1322, 1307, 1256, 598, 521, 472, 393, 270, 248], "change_of_zero_point_energy_on_adsorption_eV": 0.1}, "structure": {"about": "In Å, from the slab's nearest atom, with z along the outward normal.", "cell_ang": [[10.951, 0.0, 0.0], [-3.65, 10.325, 0.0], [0.0, 0.0, 24.0]], "adsorbate": ["C 1.53 0.83 1.69", "H 0.56 0.44 2.10", "H 1.58 1.88 2.10", "H 2.32 0.27 2.24"], "nearest_atoms_of_the_slab": ["W 0.00 0.00 0.00", "W 1.81 2.55 0.00", "W 2.76 -0.04 -0.02", "W -0.96 2.59 -0.04", "W 0.92 -2.61 -0.04", "W 4.58 2.55 -0.04", "W 3.65 -2.60 -0.04", "W 5.48 -0.02 -0.04", "W -2.72 -0.01 -0.03", "W 0.91 5.12 -0.03"]}}, "as_the_other_functionals_relaxed_it": {"rev-vdW-DF2": {"lattice_longer_by_percent": 0.3, "bond_from_its_C_to_W_ang": 2.28}, "vdW-DF2": {"lattice_longer_by_percent": 2.7, "binding": "Its C is bonded to 3 W of the surface, in a hollow with no atom of the next layer beneath it.", "bond_from_its_C_to_W_ang": 2.35}, "RPBE": {"lattice_longer_by_percent": 1.1, "binding": "Its C is bonded to 3 W of the surface, in a hollow with no atom of the next layer beneath it.", "bond_from_its_C_to_W_ang": 2.3}}, "orbital_levels_from_the_vacuum_eV": {"about": "An empty level within 1.2 eV of the vacuum is left out.", "r²SCAN+rVV10": {"free_adsorbate": {"highest_filled": -5.86, "lowest_empty": -2.01}}}, "runs_below": "They are those on the slab with its adsorbate, and any that ran out of memory. The references' had like inputs, and are left out with their warnings. The first steps were stopped after six on purpose, which the DFT code can call a failure.", "run_times": ["relaxations with a learned potential, and not DFT (68 atoms): 14 s on one shared H100.", "search for poses with the learned potential PET-MAD-S 1.6.0 and D3 (68 atoms): 312 s on 16 vCPUs (Intel Xeon).", "r²SCAN+rVV10 first steps from several poses in the DFT code (68 atoms): 1,730 s on 8 vCPUs (AMD EPYC).", "r²SCAN+rVV10 relaxation (68 atoms): 284 s on 8 vCPUs (AMD EPYC).", "r²SCAN+rVV10 forces at displaced structures, for vibrations, in the DFT code (68 atoms): 2,983 s on 8 vCPUs (AMD EPYC).", "r²SCAN+rVV10 single point (68 atoms): 641 s on 16 vCPUs (AMD EPYC).", "rev-vdW-DF2 relaxation (68 atoms): 159 s on 8 vCPUs (AMD EPYC).", "rev-vdW-DF2 single point (68 atoms): 72 s on 8 vCPUs (AMD EPYC).", "vdW-DF2 relaxation (68 atoms): 259 s on 8 vCPUs (AMD EPYC).", "vdW-DF2 single point (68 atoms): 104 s on 8 vCPUs (AMD EPYC).", "RPBE relaxation (68 atoms): 123 s on 8 vCPUs (AMD EPYC).", "RPBE single point (68 atoms): 63 s on 8 vCPUs (AMD EPYC)."]}